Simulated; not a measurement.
{"formula": "La2As4O9", "space_group": "P-1", "property": "electric field gradients and quadrupole couplings", "method": {"name": "r²SCAN", "program": "dft", "known_error": "In our tests on 74 crystals, 83 quadrupole couplings of various elements lay typically 10% from the measured ones, and within 25% four times in five, though small ones can be far off."}, "notes": ["The gradients are for atoms at rest. Vzz is the tensor's principal value of largest size. A coupling is the size of eQVzz/h, for the isotope's tabulated quadrupole moment Q (Stone, IAEA, INDC(NDS)-0833, 2021). A site's number counts its element's sites in the structure's order.", "The remaining notes are on the crystal's structure and ground state.", "The gap in r²SCAN is typically 20 to 30% too narrow, by our tests."], "caution": "Some of these results are doubtful; see the notes after them.", "structure": {"cell": {"a": 7.022, "b": 7.819, "c": 9.796, "alpha": 96.16, "beta": 104.29, "gamma": 104.54}, "sites": [["La", "2i", 0.2165, 0.0326, 0.4014], ["La", "2i", 0.2465, 0.557, 0.3801], ["As", "2i", 0.1723, 0.2794, 0.0606], ["As", "2i", 0.2548, 0.4228, 0.7125], ["As", "2i", 0.3083, 0.8464, 0.7041], ["As", "2i", 0.3177, 0.7373, 0.0811], ["O", "2i", 0.0104, 0.279, 0.6725], ["O", "2i", 0.1028, 0.8073, -0.0117], ["O", "2i", 0.1273, 0.9484, 0.6279], ["O", "2i", 0.1456, 0.6038, 0.6434], ["O", "2i", 0.1816, 0.5162, 0.1109], ["O", "2i", 0.2227, 0.253, 0.2385], ["O", "2i", 0.3424, 0.369, 0.5624], ["O", "2i", 0.3569, 0.8329, 0.2565], ["O", "2i", 0.4087, 0.8344, 0.5539]], "relaxed_in": "r²SCAN", "starting_structure": "a guess, made by putting other elements into another crystal's structure, and relaxing or resizing it with learned potentials"}, "values": {"sites": {"La1": {"Vzz_1e21_V_per_m2": 17.0, "asymmetry": 0.67, "isotope": "139La", "quadrupole_coupling_size_MHz": 84.7, "highest_NQR_line_MHz": 17.3}, "La2": {"Vzz_1e21_V_per_m2": 12.6, "asymmetry": 0.43, "isotope": "139La", "quadrupole_coupling_size_MHz": 62.7, "highest_NQR_line_MHz": 13.2}, "As1": {"Vzz_1e21_V_per_m2": -28.9, "asymmetry": 0.39, "Vzz_axis": "at 44° to its shortest bond (to O)", "isotope": "75As", "quadrupole_coupling_size_MHz": 218, "highest_NQR_line_MHz": 112}, "As2": {"Vzz_1e21_V_per_m2": -28.4, "asymmetry": 0.57, "Vzz_axis": "at 49° to its shortest bond (to O)", "isotope": "75As", "quadrupole_coupling_size_MHz": 213, "highest_NQR_line_MHz": 112}, "As3": {"Vzz_1e21_V_per_m2": -30.6, "asymmetry": 0.45, "Vzz_axis": "at 46° to its shortest bond (to O)", "isotope": "75As", "quadrupole_coupling_size_MHz": 230, "highest_NQR_line_MHz": 119}, "As4": {"Vzz_1e21_V_per_m2": -30.4, "asymmetry": 0.39, "Vzz_axis": "at 41° to its shortest bond (to O)", "isotope": "75As", "quadrupole_coupling_size_MHz": 229, "highest_NQR_line_MHz": 117}, "O1": {"Vzz_1e21_V_per_m2": 9.92, "asymmetry": 0.15, "isotope": "17O", "quadrupole_coupling_size_MHz": 6.14, "highest_NQR_line_MHz": 1.83}, "O2": {"Vzz_1e21_V_per_m2": 12.8, "asymmetry": 0.52, "isotope": "17O", "quadrupole_coupling_size_MHz": 7.93, "highest_NQR_line_MHz": 2.27}, "O3": {"Vzz_1e21_V_per_m2": 9.42, "asymmetry": 0.28, "isotope": "17O", "quadrupole_coupling_size_MHz": 5.83, "highest_NQR_line_MHz": 1.72}, "O4": {"Vzz_1e21_V_per_m2": 8.43, "asymmetry": 0.84, "isotope": "17O", "quadrupole_coupling_size_MHz": 5.22, "highest_NQR_line_MHz": 1.42}, "O5": {"Vzz_1e21_V_per_m2": 11.2, "asymmetry": 0.47, "isotope": "17O", "quadrupole_coupling_size_MHz": 6.93, "highest_NQR_line_MHz": 2.0}, "O6": {"Vzz_1e21_V_per_m2": 9.18, "asymmetry": 0.19, "isotope": "17O", "quadrupole_coupling_size_MHz": 5.68, "highest_NQR_line_MHz": 1.69}, "O7": {"Vzz_1e21_V_per_m2": 8.41, "asymmetry": 0.19, "isotope": "17O", "quadrupole_coupling_size_MHz": 5.21, "highest_NQR_line_MHz": 1.55}, "O8": {"Vzz_1e21_V_per_m2": 9.22, "asymmetry": 0.3, "isotope": "17O", "quadrupole_coupling_size_MHz": 5.71, "highest_NQR_line_MHz": 1.68}, "O9": {"Vzz_1e21_V_per_m2": 8.55, "asymmetry": 0.07, "isotope": "17O", "quadrupole_coupling_size_MHz": 5.29, "highest_NQR_line_MHz": 1.59}}}, "ground_state": {"method": "r²SCAN", "program": "dft", "energy_above_hull_meV_per_atom": 4, "magnetic_order": "none"}, "notes_on_the_results": {"notes": ["By Löwdin's projections, As1's p orbital along the axis of Vzz holds 0.98 electrons, and the two across it 0.58 each on average; As3's p orbital along the axis of Vzz holds 1.01 electrons, and the two across it 0.58 each on average; As4's p orbital along the axis of Vzz holds 1.00 electrons, and the two across it 0.59 each on average. These counts move charge from anions to cations, so they compare only between sites with like neighbours, and to about 0.03 electron. In our tests such counts followed large changes of a gradient, but not always those of about 10%.", "Where the asymmetry is near 1, Vzz's sign and axis say little.", "The remaining notes are on the crystal's structure and ground state.", "Learned potentials relaxed some other structures of this formula and put them higher, and DFT didn't calculate them, so one may still be lower."]}, "run_times": {"this_property": ["r²SCAN single point with electric field gradients (30 atoms, 96 k-points): 29 s on 16 vCPUs (AMD EPYC).", "r²SCAN single point (30 atoms, 96 k-points): 43 s on 16 vCPUs (AMD EPYC).", "Together these used 19 vCPU-minutes."]}}